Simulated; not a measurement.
{"formula": "C24H16CuF6O4", "space_group": "P-1", "property": "refractive index and optical absorption", "method": {"name": "r²SCAN+rVV10 by independent particles, moved to HSE06's gap, without excitons, local fields, phonons or spin–orbit coupling", "program": "dft", "known_error": "We have no test on magnets, and in our tests on 54 other crystals with direct gaps over 1.2 eV, it missed the refractive index measured below the gap by 3% on average."}, "notes": ["In a magnet one shift for all transitions is crude, and those within an ion's own shell, which colour many such crystals, are missing. Local fields, which are strong in a molecule or a molecular ion, would lower the index most along its bonds, and can halve the birefringence, though they hardly changed a carbonate's.", "The onsets share the error of HSE06's gap. In our tests on nine magnetic oxides of copper, HSE06's gap was always wider than the measured one, by 1.4 eV on average.", "The remaining notes are on the crystal's structure and ground state.", "r²SCAN binds monovalent Cu in oxides too weakly against divalent Cu and the metal, by about 0.1 eV for each Cu atom in our test against measurement. So it makes Cu₂O unstable against CuO and Cu, though the real one is stable.", "Without a U, the gap in r²SCAN+rVV10 of a compound with moments on an open d shell can be several times too narrow.", "r²SCAN+rVV10 can choose the wrong magnetic order, or give one to a crystal that really has none."], "caution": "The crystal's structure or ground state is in some doubt; see the notes after the results.", "structure": {"cell": {"a": 6.454, "b": 9.253, "c": 9.309, "alpha": 67.69, "beta": 73.04, "gamma": 86.12}, "sites": [["Cu", "1a", 0, 0, 0], ["H", "2i", 0.1173, 0.8587, 0.6273], ["H", "2i", 0.1752, 0.1444, 0.5427], ["H", "2i", 0.3169, 0.3588, 0.5832], ["H", "2i", 0.3331, 0.6752, 0.794], ["H", "2i", 0.3747, 0.3155, 0.8427], ["H", "2i", 0.4038, 0.2203, 0.1175], ["H", "2i", 0.4367, 0.539, 0.3101], ["H", "2i", 0.4077, 0.6659, 0.5018], ["C", "2i", 0.1215, 0.5278, 0.2049], ["C", "2i", 0.1411, 0.7046, 0.1666], ["C", "2i", 0.2359, 0.9035, 0.664], ["C", "2i", 0.267, 0.0638, 0.6176], ["C", "2i", 0.3029, 0.7618, 0.2046], ["C", "2i", 0.3154, 0.924, 0.1759], ["C", "2i", 0.3559, 0.8002, 0.7582], ["C", "2i", 0.415, 0.1237, 0.6662], ["C", "2i", 0.4586, 0.2961, 0.6115], ["C", "2i", 0.4691, 0.981, 0.2348], ["C", "2i", 0.481, 0.6632, 0.2617], ["C", "2i", 0.5025, 0.8578, 0.8083], ["O", "2i", -0.0005, 0.7788, 0.1], ["O", "2i", 0.2035, 0.027, 0.1008], ["F", "2i", 0.0472, 0.5082, 0.8324], ["F", "2i", 0.0934, 0.44, 0.3638], ["F", "2i", 0.3004, 0.4802, 0.1199]], "relaxed_in": "r²SCAN+rVV10", "starting_structure": "a measured one from the Crystallography Open Database"}, "values": {"refractive_index_at_long_wavelengths": 1.78, "electronic_permittivity": 3.18, "refractive_index_at_589_nm": 1.85, "refractive_index_at_589_nm_by_polarisation": {"at 46° from c": 1.52, "at 40° from b": 1.87, "at 37° from a": 2.11}, "birefringence_at_long_wavelengths": 0.477, "birefringence_at_589_nm": 0.589, "abbe_number": 13, "onset_of_direct_absorption_at_1_per_μm_eV": 3.4, "onset_above_band_gap_eV": 0.39, "onset_of_direct_absorption_at_10_per_μm_eV": 3.64, "direct_absorption_at_589_nm_per_μm": 0, "efficiency_of_an_ideal_solar_cell_0.5_μm_thick_by_direct_absorption_percent": 1.7}, "ground_state": {"method": "r²SCAN+rVV10", "program": "dft", "energy_above_hull_meV_per_atom": 259, "magnetic_order": "ferromagnetic", "kind_of_order_is_decided_in_this_method": false}, "notes_on_the_results": {"notes": ["Every transition is moved up by 1.17 eV, which makes the least direct gap 3.07 eV, as in HSE06. The band gap in HSE06 is 3.01 eV, and without a phonon or the flip of a spin nothing is absorbed between the two.", "The transition across r²SCAN+rVV10's least direct gap, at Γ, is forbidden or nearly so: its Kane energy 2|p|²/m is under 0.01 eV. The first transition at that point whose mean Kane energy is 1 eV or more lies 0.83 eV higher.", "Direct absorption that is under 1 per μm, but can still matter in a thick piece, begins at the least direct gap of 3.07 eV.", "Some polarisation reaches 1 per μm at 3.38 eV, and at 3.86 eV all of them do, a spread of 0.48 eV. The first polarisation lies at 35° from a and the last at 49° from a, 81° apart.", "Up to 10 eV, the mean ε₂, smoothed by 0.1 eV, has 5 peaks, of which the lowest in energy and the most prominent are 3.0 at 3.9 eV, 2.8 at 4.3 eV, 2.5 at 4.7 eV and 3.0 at 6.6 eV.", "Sunlight (AM1.5G) offers 1.8 mA/cm² above the band gap of 3.01 eV, of which a film 500 nm thick on a mirror, with no reflection at its front, absorbs 0.7 by direct transitions. With only the radiative loss of a perfect absorber with that gap, a film's efficiency would be 1.7%.", "The remaining notes are on the crystal's structure and ground state.", "Its volume ends 8% smaller than in the measured structure from which it began. The calculation leaves out thermal and zero-point expansion.", "The magnetic order is undecided, since the lowest states are too close to rank with confidence."]}, "run_times": {"this_property": ["HSE06 single point with band energies (51 atoms, 18 k-points, bands at 7 k-points, spin-polarised): 99 s on 16 vCPUs (Intel Xeon).", "r²SCAN+rVV10 single point with independent-particle optics (51 atoms, 96 k-points, 48-point k-mesh for the optics, 220 bands, k·p interpolation between the k-points, spin-polarised): 1.7 min on 16 vCPUs (Intel Xeon).", "r²SCAN+rVV10 single point with independent-particle optics (51 atoms, 96 k-points, 1 k-point for the optics, 66 empty bands, spin-polarised): 1.7 min on 16 vCPUs (Intel Xeon).", "Together these used 81 vCPU-minutes."]}}